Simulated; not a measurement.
{"formula": "InAs", "space_group": "F-43m", "property": "sound speeds, the Debye temperature, and rough estimates of the thermal conductivity", "method": {"name": "Christoffel's equation for sound, starting from the crystal as relaxed in vdW-DF2", "program": "VASP 6.6.1", "run_in": "vdW-DF2", "by_quantity": ["Debye temperature, longitudinal speed of sound, transverse speed of sound: vdW-DF2, from the elastic constants"], "in_general": "The elastic constants, from strained cells in the ground state's own method, give the speeds and the Debye temperature. Cahill's model gives the conductivity of a glass, and Slack's formula a rough one for the crystal, with no scattering calculated and the anharmonicity guessed from Poisson's ratio. In our test on 51 measured crystals, with r²SCAN's elastic constants, Slack's was typically off by a factor of 2.6, either way. The ground state's own program gives the stresses. Our own scripts fit the elastic constants to them, and apply the published formulas."}, "structure": {"cell": {"a": 6.375}, "sites": [["In", "4a", 0, 0, 0], ["As", "4c", 0.25, 0.25, 0.25]], "relaxed_in": "vdW-DF2", "starting_structure": "a measured one from the Crystallography Open Database"}, "values": {"longitudinal_sound_speed_of_a_polycrystal_in_km/s": 3.65, "shear_sound_speed_of_a_polycrystal_in_km/s": 2.07, "Debye_mean_of_the_sound_speeds_in_km/s": 2.28, "highest_sound_speed_in_any_direction_in_km/s": 3.89, "lowest_sound_speed_in_any_direction_in_km/s": 1.68, "acoustic_impedance_of_a_polycrystal_in_MRayl": 17.8, "Debye_temperature_from_the_elastic_constants_in_K": 213, "least_lattice_thermal_conductivity_at_300_K_by_Cahill's_model_in_W/(m_K)": 0.41, "lattice_thermal_conductivity_at_300_K_by_Slack's_formula_in_W/(m_K)": null}, "notes_on_the_results": {"notes": ["Sound, from the elastic constants by VASP's vdW-DF2: in a polycrystal 3.65 km/s lengthwise and 2.07 in shear, from a bulk modulus of 37.0 GPa, a shear modulus of 20.9 GPa and a density of 4.87 g/cm³. Its acoustic impedance is 17.8 MRayl.", "The three waves' speeds in km/s are 3.37, 2.38 and 2.38 along a. Over all directions they range from 1.68 to 3.89.", "Debye temperature: 213 K, from a mean speed of 2.28 km/s, which is over the single crystal's directions and weights the slowest waves most.", "Cahill's model gives 0.41 W/(m K) at 300 K for the conductivity that its lattice would have as a glass, which is roughly the least that it could have.", "In vdW-DF2 it is a metal, whose electrons carry and scatter heat, so Slack's estimate is left out."]}, "run_times": {"this_calculation": ["The learned potential PET-OMat, finite-difference Hessian to precondition DFT's relaxation, 2 runs (2 atoms): 8 s each on 4 vCPUs (AMD EPYC).", "VASP, vdW-DF2 relaxation in a fixed cell for the elastic constants, 2 runs (2 atoms, 18×18×18 k-mesh, 3 steps): 3.1 to 3.6 min each on 16 vCPUs (AMD EPYC).", "Together these used 1.8 vCPU-hours."]}}